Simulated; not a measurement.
{"formula": "BaScS2F", "space_group": "P4/mmm", "property": "relaxed structure and formation energy", "method": {"name": "r²SCAN", "program": "dft", "known_error": "On compounds other than oxides and halides in our tests, it missed measured formation enthalpies by 0.06 eV per atom and volumes by 1.6% on average. Its competing phases and elements may have used any of our builds. Put on one zero, their energies agreed within 0.13 meV per atom in nine of ten, but about one magnetic run in fifty ended in another state."}, "notes": ["A learned potential took the relaxation's first steps, and DFT finished it. No distortion of lower symmetry was looked for, except any that an order of spins or orbitals brings, so the crystal may be unstable against one.", "The hull is built from a list of measured and predicted phases of these elements, in the same method. Most of those were relaxed by a learned potential and then loosely by DFT, which in a few left the potential's cell as it was.", "In our tests the cohesive energies of 22 transition metals missed by 0.4 eV per atom on average, and a compound carries its elements' errors in proportion.", "Our list of phases has no other structure of this formula, so none was compared.", "The gap in r²SCAN is typically 20 to 30% too narrow, by our tests."], "structure": {"cell": {"a": 5.106, "c": 4.153}, "sites": [["Ba", "1a", 0, 0, 0], ["Sc", "1d", 0.5, 0.5, 0.5], ["S", "2e", 0, 0.5, 0.5], ["F", "1c", 0.5, 0.5, 0]], "relaxed_in": "r²SCAN", "before_relaxation": {"source": "a calculated one from the Alexandria database", "space_group": "P4/mmm", "cell": {"a": 5.123, "c": 4.2}, "sites": [["Ba", "1a", 0, 0, 0], ["Sc", "1d", 0.5, 0.5, 0.5], ["S", "2e", 0, 0.5, 0.5], ["F", "1c", 0.5, 0.5, 0]]}}, "values": {"formation_energy_eV_per_atom": -2.904, "energy_above_hull_meV_per_atom": 0, "cohesive_energy_eV_per_atom": 5.47, "band_gap_eV": 1.63, "gap_is_direct": false, "least_direct_gap_eV": 1.98, "density_g_per_cm3": 4.07, "volume_Å3_per_atom": 21.65, "magnetic_order": "none", "dimensions_of_bonding": 3, "is_polar": false, "nearest_neighbours_Å": {"Sc–F": 2.08, "Sc–S": 2.55, "Ba–S": 3.29}, "neighbours": {"Ba": "8 S at 3.29 Å and 4 F at 3.61 Å [BaS₈F₄ cuboctahedron]", "Sc": "2 F at 2.08 Å (180° apart) and 4 S at 2.55 Å [ScF₂S₄ octahedron]", "S": "2 Sc at 2.55 Å (180° apart) and 4 Ba at 3.29 Å", "F": "2 Sc at 2.08 Å (180° apart) and 4 Ba at 3.61 Å"}, "lowest_mixture_of_other_formulas": [{"formula": "Ba3Sc2S6", "space_group": "R-3c", "share_of_atoms": 0.367, "formation_energy_eV_per_atom": -2.383, "structure_is_from": "our own calculations"}, {"formula": "BaSc2S4", "space_group": "Pnma", "share_of_atoms": 0.35, "formation_energy_eV_per_atom": -2.314, "structure_is_by_analogy": true}, {"formula": "Ba3Sc2F12", "space_group": "P4/mbm", "share_of_atoms": 0.283, "formation_energy_eV_per_atom": -4.279, "structure_is_by_analogy": true}], "energy_above_that_mixture_meV_per_atom": -8}, "notes_on_the_results": {"notes": ["Through its 8 S and 4 F, Ba shares faces with 6 Ba and 8 Sc, and corners with 12 Ba. Through its 4 S and 2 F, Sc shares faces with 8 Ba, and corners with 6 Sc (Sc–F/S–Sc 180°).", "The formation energy is relative to bcc Ba, hcp Sc (ferromagnetic in r²SCAN, unlike the real metal; the moments lower that metal by about 40 meV per Sc atom), orthorhombic S₈ and F₂ molecules.", "The relaxed crystal is itself among the listed phases, one from Alexandria.", "No moments survive from a start with parallel spins.", "The band gap is indirect, from A to Γ. The least direct gap lies at Γ."]}, "run_times": {"relaxation_and_ground_state": ["The learned potential PET-MAD, first guess at the structure, which DFT may not use (5 atoms): 10 s on 4 vCPUs (AMD EPYC).", "r²SCAN single point, 2 runs (5 atoms): 7 s (350 k-points) and 8 s (96 k-points, spin-polarised) on 4 vCPUs (AMD EPYC).", "r²SCAN relaxation (5 atoms, 96 k-points, 4 steps): 7 s on 4 vCPUs (AMD EPYC).", "r²SCAN single point with band energies, 2 runs (5 atoms, 96 k-points): 7 s (bands at 12 k-points) and 8 s (bands at 73 k-points) on 4 vCPUs (AMD EPYC).", "Together these used 3.1 vCPU-minutes."]}}